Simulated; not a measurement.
{"material": "amorphous Al₀.₇Zr₀.₃O₁.₂N₀.₃ on Ge", "family": "amorphous insulators on silicon, germanium and other cubic channels", "design": {"channel": "Ge", "host": "Al", "guest": "Zr", "share": 0.3, "nitrogen": 0.2}, "what": "one periodic stack of amorphous Al₀.₇Zr₀.₃O₁.₂N₀.₃ and Ge(001), with two interfaces", "formula": "Al40Zr17Ge88N20O80", "method": "A stack is periodic, with two abrupt interfaces on Ge(001), and has no native oxide, interlayer, hydrogen or fixed charge. The insulator has just enough extra anions to take the electrons of the faces' cut bonds. The insulator was melted and quenched between the faces by the learned potential PET-MAD, with every mass set to 25 u, under restraints that keep the channel whole, its back bonds free of anions, the anions apart and the film unpolarised. Then r²SCAN relaxed it for up to about eight steps at one k-point, with the channel's inner planes held, and lined up the two sides by the potentials at their atoms. The insulator's edges are medians over 6 cells of the glass alone, which PET-MAD quenched and r²SCAN relaxed. They are from PBE0 with 1/ε∞ of exact exchange, in one snapshot of PET-MAD's zero-point and 300 K vibrations. The channel's edges are HSE06's at r²SCAN's lattice, with the valence edge raised as spin–orbit coupling raises r²SCAN's. The code is our DFT code, but for the channel's lattice and spin–orbit shift and the glass's ε∞, which are VASP's.", "check_against_measurements": {"summary": "This method failed its check, against internal photoemission from one group on 12 channels and photoemission from seven groups on silicon. Between channels, a change in the insulator's conduction edge over the channel's valence edge was 0.68 eV off (root mean square), where 0.5 was allowed and predicting no change gives 0.70. A change of insulator was 0.69 eV off for electrons, against 0.64, and 0.87 for holes, against 0.92. Without silica, both were about twice as far off as predicting no change. Against internal photoemission, the conduction edges of insulators other than silica lay 0.5 eV too low on silicon, on average, and 0.5 eV too high on germanium. Barriers for holes were 0.7 eV too high on average, and Al₂O₃'s and HfO₂'s on silicon 0.9 to 2.3 eV too high. Nine of the alloy channels weren't compared, SiGe among them. The channel's gap, which the barrier for electrons subtracts, is unchecked, as are the density, the permittivity and the bonds.", "properties": {}}, "caveats": ["The potential feels no long-range field, and it sets where the ions near the interface end up, and so the interface's dipole. Melting eight pairs again in r²SCAN moved their mean barriers by up to 0.7 eV, and the standard errors leave that out.", "A stack has a gap if r²SCAN gives it over 0.3 eV at its one k-point. The others are averaged in, and the mean is unsound if they are the majority.", "By our own rule, a cell is partly crystallised if its cations' strongest Bragg peak is over half a perfect crystal's. Glassy ones have 0.15 to 0.4 of it, and some lie between.", "The hybrid's gaps of these glasses can miss those of real films by about 2 eV either way. Silica's is 9.9 eV against a measured 8.9 (Afanas'ev and Stesmans, 2000)."], "against_photoemission": "This very pair wasn't compared. In the check's Al₂O₃ on Ge, the insulator's conduction edge over the channel's valence edge is 0.58 eV above one group's measured value, and the barrier for holes is 0.48 eV above what follows from that group's gap of the insulator. Nitrogen moves the valence edge, and this design may miss by another amount.", "this_stack": {"electron_barrier_ev": 2.025, "hole_barrier_ev": 2.539, "r2scan_gap_at_one_k_point_ev": 0.437}, "mean_of_all_stacks": {"electron_barrier_ev": 2.016, "hole_barrier_ev": 2.547, "percent_with_a_gap": 70.0}, "partly_crystallised": false, "strongest_bragg_peak_of_the_cations": 0.218, "mean_atom_of_the_channel_faces": {"bonds_to_insulator_anions": 1.938, "bonds_to_insulator_cations": 0.188, "bonds_along_the_face": 0.0, "share_with_under_four_bonds": 0.062}, "largest_force_left_ev_angstrom": 0.067, "quench_ps": 13.8, "structure_from_learned_potential": {"lattice_angstrom": [[11.361, 0.0, 0.0], [0.0, 11.361, 0.0], [0.0, 0.0, 32.132]], "sites_fractional": [["Ge", 0.9857, 0.9726, 0.456], ["Ge", 0.2726, 0.2834, 0.4357], ["Ge", 0.9934, 0.4847, 0.4451], ["Ge", 0.2859, 0.7808, 0.4307], ["Ge", 0.4915, 0.0165, 0.4367], ["Ge", 0.779, 0.2733, 0.4472], ["Ge", 0.4797, 0.4921, 0.4442], ["Ge", 0.7784, 0.7757, 0.4537], ["Ge", 0.1207, 0.3801, 0.3953], ["Ge", 0.3749, 0.1396, 0.392], ["Ge", 0.1191, 0.8851, 0.4005], ["Ge", 0.3935, 0.6293, 0.3923], ["Ge", 0.6315, 0.3794, 0.4029], ["Ge", 0.8861, 0.1219, 0.4052], ["Ge", 0.6364, 0.8802, 0.4035], ["Ge", 0.879, 0.6343, 0.4044], ["Ge", 0.9997, 0.2468, 0.3549], ["Ge", 0.2478, 0.0046, 0.3539], ["Ge", 0.0017, 0.7506, 0.3559], ["Ge", 0.2514, 0.5049, 0.3532], ["Ge", 0.5103, 0.2589, 0.3533], ["Ge", 0.7557, 0.0051, 0.3572], ["Ge", 0.5154, 0.762, 0.3531], ["Ge", 0.7536, 0.508, 0.3575], ["Ge", 0.125, 0.125, 0.3094], ["Ge", 0.375, 0.375, 0.3094], ["Ge", 0.125, 0.625, 0.3094], ["Ge", 0.375, 0.875, 0.3094], ["Ge", 0.625, 0.125, 0.3094], ["Ge", 0.875, 0.375, 0.3094], ["Ge", 0.625, 0.625, 0.3094], ["Ge", 0.875, 0.875, 0.3094], ["Ge", 0.0, 0.0, 0.2652], ["Ge", 0.25, 0.25, 0.2652], ["Ge", 0.0, 0.5, 0.2652], ["Ge", 0.25, 0.75, 0.2652], ["Ge", 0.5, 0.0, 0.2652], ["Ge", 0.75, 0.25, 0.2652], ["Ge", 0.5, 0.5, 0.2652], ["Ge", 0.75, 0.75, 0.2652], ["Ge", 0.125, 0.375, 0.221], ["Ge", 0.375, 0.125, 0.221], ["Ge", 0.125, 0.875, 0.221], ["Ge", 0.375, 0.625, 0.221], ["Ge", 0.625, 0.375, 0.221], ["Ge", 0.875, 0.125, 0.221], ["Ge", 0.625, 0.875, 0.221], ["Ge", 0.875, 0.625, 0.221], ["Ge", 0.0, 0.25, 0.1768], ["Ge", 0.25, 0.0, 0.1768], ["Ge", 0.0, 0.75, 0.1768], ["Ge", 0.25, 0.5, 0.1768], ["Ge", 0.5, 0.25, 0.1768], ["Ge", 0.75, 0.0, 0.1768], ["Ge", 0.5, 0.75, 0.1768], ["Ge", 0.75, 0.5, 0.1768], ["Ge", 0.125, 0.125, 0.1326], ["Ge", 0.375, 0.375, 0.1326], ["Ge", 0.125, 0.625, 0.1326], ["Ge", 0.375, 0.875, 0.1326], ["Ge", 0.625, 0.125, 0.1326], ["Ge", 0.875, 0.375, 0.1326], ["Ge", 0.625, 0.625, 0.1326], ["Ge", 0.875, 0.875, 0.1326], ["Ge", 0.9948, 0.0018, 0.0844], ["Ge", 0.2503, 0.2482, 0.0879], ["Ge", 0.0062, 0.498, 0.0898], ["Ge", 0.2521, 0.7468, 0.087], ["Ge", 0.4976, 0.0011, 0.0889], ["Ge", 0.7633, 0.2391, 0.0893], ["Ge", 0.4987, 0.5046, 0.0866], ["Ge", 0.7464, 0.7521, 0.0848], ["Ge", 0.1319, 0.3771, 0.0442], ["Ge", 0.3725, 0.1231, 0.0441], ["Ge", 0.124, 0.8728, 0.043], ["Ge", 0.3748, 0.6281, 0.0388], ["Ge", 0.6316, 0.3642, 0.0522], ["Ge", 0.8756, 0.1275, 0.0344], ["Ge", 0.6104, 0.8824, 0.0404], ["Ge", 0.8845, 0.6208, 0.0462], ["Ge", 0.9988, 0.2865, 0.9927], ["Ge", 0.2508, 0.9946, 0.9988], ["Ge", 0.0271, 0.7227, 0.9975], ["Ge", 0.2407, 0.5055, 0.9945], ["Ge", 0.5172, 0.2435, 0.0063], ["Ge", 0.7003, 0.0333, 0.9934], ["Ge", 0.4583, 0.7878, 0.9922], ["Ge", 0.7754, 0.4623, 0.0086], ["O", 0.0259, 0.6264, 0.6636], ["Zr", 0.6171, 0.7883, 0.8025], ["O", 0.4295, 0.3566, 0.6974], ["Al", 0.2983, 0.4676, 0.7797], ["Zr", 0.1951, 0.034, 0.8494], ["O", 0.3958, 0.9926, 0.7418], ["O", 0.5033, 0.7994, 0.526], ["Al", 0.4374, 0.4253, 0.9307], ["Al", 0.5782, 0.1716, 0.524], ["O", 0.2342, 0.1994, 0.4792], ["O", 0.8291, 0.555, 0.7109], ["Al", 0.568, 0.3987, 0.6898], ["Al", 0.8229, 0.8423, 0.926], ["O", 0.8383, 0.0908, 0.5551], ["Al", 0.363, 0.8423, 0.5081], ["O", 0.9054, 0.552, 0.7913], ["O", 0.0686, 0.507, 0.5872], ["O", 0.3158, 0.1666, 0.6987], ["N", 0.0783, 0.5174, 0.4913], ["O", 0.6153, 0.4317, 0.636], ["N", 0.4389, 0.9912, 0.638], ["O", 0.4462, 0.748, 0.7655], ["Al", 0.8083, 0.2397, 0.5477], ["Al", 0.8244, 0.9126, 0.7398], ["Al", 0.2803, 0.3234, 0.6939], ["N", 0.0144, 0.0439, 0.8275], ["O", 0.309, 0.1138, 0.804], ["Al", 0.9417, 0.1909, 0.8374], ["Zr", 0.2614, 0.5349, 0.502], ["Al", 0.1522, 0.9974, 0.5476], ["N", 0.9456, 0.3248, 0.7396], ["Zr", 0.1176, 0.3219, 0.8908], ["O", 0.6893, 0.2995, 0.9058], ["N", 0.3358, 0.88, 0.9709], ["O", 0.6575, 0.5878, 0.8399], ["Al", 0.8509, 0.4519, 0.7541], ["O", 0.6218, 0.653, 0.5739], ["N", 0.8794, 0.3833, 0.9695], ["O", 0.8811, 0.0629, 0.7351], ["Zr", 0.2055, 0.6602, 0.6843], ["O", 0.0543, 0.0097, 0.5038], ["O", 0.2185, 0.3535, 0.7467], ["O", 0.5191, 0.7347, 0.9468], ["O", 0.7414, 0.9453, 0.9515], ["O", 0.0682, 0.4932, 0.8965], ["Zr", 0.8799, 0.5763, 0.9385], ["O", 0.7294, 0.2318, 0.498], ["N", 0.2841, 0.9011, 0.5523], ["Al", 0.0434, 0.8128, 0.8985], ["O", 0.0383, 0.9435, 0.5796], ["Al", 0.9424, 0.6731, 0.7061], ["Zr", 0.8503, 0.6284, 0.8411], ["O", 0.6437, 0.6421, 0.7636], ["N", 0.2186, 0.389, 0.5438], ["Al", 0.5766, 0.1927, 0.916], ["Zr", 0.8465, 0.2198, 0.7045], ["O", 0.7374, 0.8579, 0.585], ["Al", 0.3734, 0.8782, 0.7783], ["Zr", 0.5597, 0.8819, 0.5825], ["O", 0.9466, 0.3208, 0.5577], ["Zr", 0.3945, 0.089, 0.5858], ["O", 0.8029, 0.2042, 0.817], ["O", 0.3423, 0.583, 0.6475], ["O", 0.5864, 0.3678, 0.8349], ["Zr", 0.4157, 0.2355, 0.8393], ["Al", 0.0289, 0.6468, 0.6092], ["N", 0.9555, 0.7578, 0.9466], ["O", 0.4182, 0.7664, 0.6088], ["O", 0.1389, 0.9401, 0.9025], ["N", 0.2879, 0.4813, 0.9389], ["O", 0.9457, 0.2507, 0.8891], ["O", 0.4676, 0.2196, 0.6265], ["Al", 0.6735, 0.2686, 0.8032], ["Zr", 0.1244, 0.7137, 0.7965], ["O", 0.8861, 0.4363, 0.6358], ["O", 0.2274, 0.1333, 0.5608], ["O", 0.5471, 0.5239, 0.9073], ["Al", 0.4484, 0.611, 0.7389], ["O", 0.7308, 0.5668, 0.9706], ["O", 0.4369, 0.2405, 0.5427], ["Al", 0.2775, 0.7614, 0.5826], ["N", 0.5441, 0.0349, 0.5561], ["Zr", 0.0147, 0.3355, 0.624], ["Al", 0.4142, 0.848, 0.6596], ["Al", 0.0064, 0.0351, 0.7698], ["O", 0.7565, 0.7074, 0.9077], ["N", 0.5999, 0.1451, 0.971], ["N", 0.186, 0.3688, 0.6486], ["Al", 0.605, 0.5033, 0.7962], ["Al", 0.1718, 0.5837, 0.9224], ["Al", 0.7611, 0.7035, 0.5965], ["O", 0.5408, 0.1144, 0.474], ["O", 0.7105, 0.4029, 0.7738], ["N", 0.1092, 0.5958, 0.9771], ["N", 0.6654, 0.9036, 0.7531], ["Al", 0.8372, 0.3365, 0.9136], ["O", 0.9079, 0.7037, 0.5837], ["O", 0.0966, 0.2713, 0.9497], ["O", 0.379, 0.9051, 0.457], ["Al", 0.5967, 0.6823, 0.9044], ["O", 0.2934, 0.8052, 0.6891], ["Al", 0.2824, 0.2501, 0.5274], ["Al", 0.2838, 0.1049, 0.7482], ["Al", 0.2714, 0.8618, 0.918], ["Al", 0.0859, 0.2868, 0.7659], ["O", 0.2287, 0.8673, 0.7987], ["Al", 0.7661, 0.4833, 0.6623], ["O", 0.556, 0.1711, 0.7907], ["O", 0.5499, 0.7746, 0.6686], ["N", 0.8425, 0.7954, 0.7024], ["O", 0.2992, 0.5731, 0.7295], ["O", 0.9503, 0.8879, 0.7746], ["O", 0.5633, 0.8018, 0.868], ["Zr", 0.891, 0.9316, 0.5508], ["N", 0.8194, 0.484, 0.8872], ["N", 0.0078, 0.741, 0.8458], ["Zr", 0.6838, 0.7204, 0.7063], ["O", 0.4595, 0.5016, 0.7775], ["O", 0.456, 0.2905, 0.9014], ["O", 0.7868, 0.7957, 0.8229], ["O", 0.4444, 0.4562, 0.5909], ["N", 0.8744, 0.8784, 0.482], ["Zr", 0.2641, 0.4725, 0.6015], ["O", 0.2884, 0.622, 0.5568], ["O", 0.5415, 0.0854, 0.8789], ["O", 0.2127, 0.5747, 0.8068], ["O", 0.0758, 0.6888, 0.7358], ["N", 0.3459, 0.4131, 0.4594], ["O", 0.4941, 0.9341, 0.8096], ["O", 0.7188, 0.3532, 0.6952], ["O", 0.1659, 0.7198, 0.6169], ["O", 0.5796, 0.1196, 0.7074], ["O", 0.0601, 0.2876, 0.8209], ["Zr", 0.5138, 0.5986, 0.6295], ["Al", 0.5564, 0.0398, 0.7548], ["O", 0.7215, 0.6321, 0.6446], ["Al", 0.9221, 0.8859, 0.8319], ["O", 0.4883, 0.5656, 0.4941], ["O", 0.9052, 0.9065, 0.8867], ["O", 0.8873, 0.3781, 0.4645], ["O", 0.2377, 0.1868, 0.8763], ["O", 0.4705, 0.3703, 0.9801], ["Al", 0.6556, 0.4451, 0.878], ["Al", 0.4597, 0.1266, 0.6733], ["O", 0.7113, 0.6898, 0.4923], ["O", 0.9389, 0.2027, 0.6541], ["O", 0.1928, 0.7296, 0.9063], ["O", 0.3261, 0.3646, 0.822], ["Al", 0.5409, 0.3315, 0.5966], ["O", 0.5489, 0.5603, 0.6968], ["O", 0.1236, 0.1268, 0.7514], ["Al", 0.4953, 0.9441, 0.8652], ["Al", 0.5823, 0.6657, 0.5191], ["Al", 0.0549, 0.4264, 0.5383], ["O", 0.3463, 0.9329, 0.8774], ["O", 0.2784, 0.7235, 0.4831], ["O", 0.659, 0.2692, 0.5671]]}, "structure_after_r2scan": {"lattice_angstrom": [[11.361, 0.0, 0.0], [0.0, 11.361, 0.0], [0.0, 0.0, 32.132]], "sites_fractional": [["Ge", 0.98, 0.967, 0.454], ["Ge", 0.2684, 0.2767, 0.4346], ["Ge", 0.9877, 0.4796, 0.4435], ["Ge", 0.2804, 0.7741, 0.429], ["Ge", 0.4855, 0.0094, 0.436], ["Ge", 0.773, 0.2694, 0.4455], ["Ge", 0.4733, 0.4872, 0.4424], ["Ge", 0.7725, 0.7709, 0.4517], ["Ge", 0.1162, 0.3743, 0.3949], ["Ge", 0.3726, 0.1355, 0.3915], ["Ge", 0.1151, 0.8801, 0.3997], ["Ge", 0.3901, 0.6261, 0.3912], ["Ge", 0.6266, 0.376, 0.4026], ["Ge", 0.8815, 0.1184, 0.405], ["Ge", 0.6319, 0.8773, 0.4031], ["Ge", 0.8754, 0.6306, 0.4038], ["Ge", 0.9958, 0.2433, 0.3539], ["Ge", 0.2451, 0.0013, 0.3532], ["Ge", 0.9985, 0.7471, 0.3548], ["Ge", 0.2477, 0.5005, 0.3528], ["Ge", 0.5076, 0.2558, 0.3525], ["Ge", 0.7526, 0.0022, 0.3563], ["Ge", 0.5125, 0.7596, 0.3523], ["Ge", 0.7506, 0.5046, 0.3567], ["Ge", 0.125, 0.125, 0.3094], ["Ge", 0.375, 0.375, 0.3094], ["Ge", 0.125, 0.625, 0.3094], ["Ge", 0.375, 0.875, 0.3094], ["Ge", 0.625, 0.125, 0.3094], ["Ge", 0.875, 0.375, 0.3094], ["Ge", 0.625, 0.625, 0.3094], ["Ge", 0.875, 0.875, 0.3094], ["Ge", 0.0, 0.0, 0.2652], ["Ge", 0.25, 0.25, 0.2652], ["Ge", 0.0, 0.5, 0.2652], ["Ge", 0.25, 0.75, 0.2652], ["Ge", 0.5, 0.0, 0.2652], ["Ge", 0.75, 0.25, 0.2652], ["Ge", 0.5, 0.5, 0.2652], ["Ge", 0.75, 0.75, 0.2652], ["Ge", 0.125, 0.375, 0.221], ["Ge", 0.375, 0.125, 0.221], ["Ge", 0.125, 0.875, 0.221], ["Ge", 0.375, 0.625, 0.221], ["Ge", 0.625, 0.375, 0.221], ["Ge", 0.875, 0.125, 0.221], ["Ge", 0.625, 0.875, 0.221], ["Ge", 0.875, 0.625, 0.221], ["Ge", 0.0, 0.25, 0.1768], ["Ge", 0.25, 0.0, 0.1768], ["Ge", 0.0, 0.75, 0.1768], ["Ge", 0.25, 0.5, 0.1768], ["Ge", 0.5, 0.25, 0.1768], ["Ge", 0.75, 0.0, 0.1768], ["Ge", 0.5, 0.75, 0.1768], ["Ge", 0.75, 0.5, 0.1768], ["Ge", 0.125, 0.125, 0.1326], ["Ge", 0.375, 0.375, 0.1326], ["Ge", 0.125, 0.625, 0.1326], ["Ge", 0.375, 0.875, 0.1326], ["Ge", 0.625, 0.125, 0.1326], ["Ge", 0.875, 0.375, 0.1326], ["Ge", 0.625, 0.625, 0.1326], ["Ge", 0.875, 0.875, 0.1326], ["Ge", 0.9903, 0.0038, 0.0851], ["Ge", 0.2468, 0.2487, 0.0881], ["Ge", 0.0062, 0.4976, 0.0893], ["Ge", 0.2522, 0.7477, 0.0869], ["Ge", 0.4979, 0.9984, 0.0886], ["Ge", 0.7634, 0.2383, 0.0897], ["Ge", 0.4976, 0.5043, 0.0875], ["Ge", 0.7452, 0.7515, 0.0851], ["Ge", 0.1286, 0.3749, 0.0429], ["Ge", 0.3722, 0.1255, 0.0443], ["Ge", 0.1065, 0.864, 0.0433], ["Ge", 0.3712, 0.6241, 0.0388], ["Ge", 0.6259, 0.3597, 0.0537], ["Ge", 0.8709, 0.1258, 0.0333], ["Ge", 0.6089, 0.8786, 0.0392], ["Ge", 0.8776, 0.6154, 0.0458], ["Ge", 0.9917, 0.2856, 0.9922], ["Ge", 0.2614, 0.9692, 0.0088], ["Ge", 0.0181, 0.71, 0.9962], ["Ge", 0.2369, 0.5045, 0.9952], ["Ge", 0.5195, 0.2395, 0.0054], ["Ge", 0.6971, 0.0287, 0.9928], ["Ge", 0.4564, 0.7794, 0.9923], ["Ge", 0.766, 0.4565, 0.0096], ["O", 0.0142, 0.614, 0.6623], ["Zr", 0.6057, 0.7777, 0.8006], ["O", 0.4171, 0.3439, 0.697], ["Al", 0.2868, 0.4552, 0.7781], ["Zr", 0.1839, 0.0185, 0.848], ["O", 0.3837, 0.9804, 0.7408], ["O", 0.4946, 0.7898, 0.5247], ["Al", 0.4321, 0.4183, 0.9303], ["Al", 0.5702, 0.1605, 0.5242], ["O", 0.236, 0.19, 0.4781], ["O", 0.8162, 0.5415, 0.7092], ["Al", 0.5553, 0.3849, 0.6876], ["Al", 0.8134, 0.8344, 0.9252], ["O", 0.8266, 0.0793, 0.5527], ["Al", 0.3546, 0.8321, 0.5067], ["O", 0.8914, 0.5366, 0.7898], ["O", 0.0594, 0.4952, 0.5858], ["O", 0.3033, 0.1546, 0.6978], ["N", 0.0719, 0.5076, 0.4903], ["O", 0.603, 0.4187, 0.634], ["N", 0.4269, 0.9806, 0.6374], ["O", 0.4323, 0.7358, 0.7646], ["Al", 0.7996, 0.2293, 0.5458], ["Al", 0.8118, 0.8995, 0.7385], ["Al", 0.2683, 0.3114, 0.6928], ["N", 0.0018, 0.0301, 0.8265], ["O", 0.2957, 0.1019, 0.8027], ["Al", 0.9262, 0.1763, 0.8365], ["Zr", 0.2536, 0.5251, 0.5006], ["Al", 0.1436, 0.9873, 0.5451], ["N", 0.9321, 0.311, 0.7379], ["Zr", 0.1043, 0.3051, 0.8877], ["O", 0.6798, 0.2928, 0.9045], ["N", 0.3284, 0.8719, 0.9715], ["O", 0.6518, 0.5714, 0.8379], ["Al", 0.8366, 0.4373, 0.7521], ["O", 0.6121, 0.6401, 0.572], ["N", 0.8682, 0.3787, 0.9695], ["O", 0.8694, 0.0492, 0.7334], ["Zr", 0.194, 0.6477, 0.6831], ["O", 0.0522, 0.0059, 0.5005], ["O", 0.2045, 0.3418, 0.7454], ["O", 0.5074, 0.731, 0.945], ["O", 0.737, 0.9404, 0.9508], ["O", 0.0784, 0.4758, 0.892], ["Zr", 0.8567, 0.5725, 0.9398], ["O", 0.7224, 0.2266, 0.4962], ["N", 0.2738, 0.8891, 0.5508], ["Al", 0.0337, 0.8006, 0.8975], ["O", 0.0277, 0.9318, 0.576], ["Al", 0.9306, 0.6591, 0.7049], ["Zr", 0.8421, 0.6148, 0.8397], ["O", 0.6273, 0.6296, 0.7619], ["N", 0.2097, 0.3783, 0.5424], ["Al", 0.5671, 0.1848, 0.9146], ["Zr", 0.8333, 0.2062, 0.7027], ["O", 0.7262, 0.8454, 0.5836], ["Al", 0.3616, 0.8663, 0.7773], ["Zr", 0.5485, 0.8713, 0.5817], ["O", 0.9377, 0.3092, 0.5561], ["Zr", 0.3836, 0.0789, 0.5862], ["O", 0.7881, 0.1894, 0.8156], ["O", 0.3322, 0.5716, 0.646], ["O", 0.5749, 0.3561, 0.8339], ["Zr", 0.4022, 0.2239, 0.8387], ["Al", 0.0173, 0.6339, 0.608], ["N", 0.9443, 0.747, 0.9458], ["O", 0.4076, 0.7565, 0.6075], ["O", 0.1279, 0.9291, 0.9025], ["N", 0.2896, 0.4831, 0.9413], ["O", 0.9303, 0.2388, 0.8879], ["O", 0.4581, 0.2088, 0.6263], ["Al", 0.6592, 0.2554, 0.802], ["Zr", 0.1145, 0.7023, 0.7948], ["O", 0.8745, 0.4263, 0.6335], ["O", 0.2193, 0.1224, 0.5594], ["O", 0.5395, 0.517, 0.9055], ["Al", 0.4388, 0.5988, 0.7378], ["O", 0.7105, 0.5588, 0.9719], ["O", 0.4306, 0.2338, 0.544], ["Al", 0.2669, 0.7498, 0.5813], ["N", 0.5328, 0.025, 0.5565], ["Zr", 0.0033, 0.3238, 0.6227], ["Al", 0.4022, 0.8365, 0.6587], ["Al", 0.9938, 0.0224, 0.7684], ["O", 0.7428, 0.7001, 0.9079], ["N", 0.5955, 0.1383, 0.9698], ["N", 0.1751, 0.3576, 0.647], ["Al", 0.5932, 0.4899, 0.7947], ["Al", 0.1674, 0.5712, 0.9215], ["Al", 0.75, 0.6912, 0.5948], ["O", 0.5309, 0.1038, 0.4749], ["O", 0.6968, 0.3884, 0.7719], ["N", 0.1026, 0.5868, 0.976], ["N", 0.6534, 0.8935, 0.7529], ["Al", 0.8276, 0.3289, 0.9137], ["O", 0.8965, 0.6898, 0.5821], ["O", 0.0843, 0.2637, 0.9484], ["O", 0.3728, 0.8965, 0.4556], ["Al", 0.5845, 0.6745, 0.9035], ["O", 0.2806, 0.7931, 0.6878], ["Al", 0.2756, 0.2402, 0.5268], ["Al", 0.2713, 0.0921, 0.747], ["Al", 0.2605, 0.8515, 0.9183], ["Al", 0.0726, 0.2735, 0.7644], ["O", 0.217, 0.858, 0.7983], ["Al", 0.7535, 0.4701, 0.6601], ["O", 0.5409, 0.1588, 0.7902], ["O", 0.5373, 0.7634, 0.6682], ["N", 0.8296, 0.7811, 0.7015], ["O", 0.2891, 0.5602, 0.7279], ["O", 0.9393, 0.875, 0.7732], ["O", 0.5532, 0.7904, 0.8661], ["Zr", 0.8791, 0.9198, 0.5485], ["N", 0.8127, 0.4768, 0.8875], ["N", 0.9983, 0.7279, 0.8445], ["Zr", 0.6718, 0.7053, 0.7044], ["O", 0.4475, 0.489, 0.7765], ["O", 0.445, 0.2821, 0.9007], ["O", 0.7762, 0.7816, 0.8214], ["O", 0.4328, 0.4452, 0.5895], ["N", 0.8688, 0.8736, 0.4801], ["Zr", 0.2517, 0.4629, 0.6002], ["O", 0.2798, 0.6116, 0.5554], ["O", 0.5299, 0.0751, 0.8782], ["O", 0.203, 0.5645, 0.8049], ["O", 0.0638, 0.6749, 0.7346], ["N", 0.3392, 0.4089, 0.4574], ["O", 0.4815, 0.9227, 0.8087], ["O", 0.7071, 0.3404, 0.6932], ["O", 0.1551, 0.7056, 0.6152], ["O", 0.5677, 0.1076, 0.7069], ["O", 0.0452, 0.2722, 0.8194], ["Zr", 0.5023, 0.5849, 0.6273], ["Al", 0.544, 0.0279, 0.7543], ["O", 0.709, 0.6195, 0.6428], ["Al", 0.9112, 0.8722, 0.8304], ["O", 0.4848, 0.5566, 0.4926], ["O", 0.8958, 0.8923, 0.8851], ["O", 0.8802, 0.3744, 0.4625], ["O", 0.2275, 0.1716, 0.8749], ["O", 0.4727, 0.3644, 0.9789], ["Al", 0.6472, 0.437, 0.8761], ["Al", 0.4481, 0.1155, 0.6729], ["O", 0.7046, 0.6867, 0.4908], ["O", 0.9272, 0.1914, 0.6525], ["O", 0.1822, 0.7196, 0.9063], ["O", 0.3123, 0.3519, 0.8206], ["Al", 0.5267, 0.3179, 0.5936], ["O", 0.5376, 0.5462, 0.695], ["O", 0.1108, 0.1134, 0.7498], ["Al", 0.4845, 0.9331, 0.8642], ["Al", 0.576, 0.6584, 0.5174], ["Al", 0.0466, 0.4151, 0.5368], ["O", 0.3362, 0.92, 0.8775], ["O", 0.271, 0.7136, 0.481], ["O", 0.6504, 0.2566, 0.566]]}, "definitions": "The barrier for holes is the channel's valence edge less the insulator's, and that for electrons is the insulator's conduction edge less the channel's. By our own rule, the glass's valence edge passes over one filled level for every 20 anions, which in oxides usually puts it 0.2 to 0.7 eV under the highest, and with nitrogen can put it further. Its conduction edge passes over up to as many empty levels that are spread over fewer than ten atoms.", "run_times": ["r²SCAN and HSE06 on the channel's crystal in our DFT code (8 atoms): 44 s on 16 vCPUs (Intel Xeon).", "melt, quench and vibrations of the glass with PET-MAD, 6 runs (115 atoms): 2,243 to 3,361 s each on 4 vCPUs (AMD EPYC).", "r²SCAN relaxation of the glass in our DFT code, 6 runs (115 atoms): 124 to 427 s each on 16 vCPUs (AMD EPYC).", "levels of the glass in our DFT code, once with HSE06 and twice with dielectric-dependent PBE0, 6 runs (115 atoms): 169 to 324 s each on 16 vCPUs (AMD EPYC, Intel Xeon).", "melt and quench of the insulator on the channel with PET-MAD, 10 runs (245 atoms): 569 to 1,751 s each on 16 vCPUs (AMD EPYC, Intel Xeon).", "r²SCAN relaxation of the stack in our DFT code, 10 runs (245 atoms): 228 to 1,145 s each on 16 vCPUs (AMD EPYC, Intel Xeon)."]}